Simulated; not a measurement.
{"formula": "PdCrO2", "space_group": "R-3m", "property": "relaxed structure and ground state", "method": {"name": "MS2", "program": "VASP 6.6.1", "in_general": "The crystal is relaxed with density functional theory in VASP, a plane-wave PAW code, using MS2, a meta-GGA functional, with spin. DFT starts from a learned potential's guess (PET-MAD or PET-OMat) where that lies near the starting structure, and from the starting structure too where the guess goes far. A few collinear magnetic orders are tried wherever a moment survives, and the relaxation keeps the starting symmetry unless such an order lowers it. All this is at 0 K, for perfectly ordered crystals, without zero-point energy, spin–orbit coupling, a Hubbard U or long-range dispersion forces. VASP gives the energies, forces and stresses, and our own optimiser moves the atoms and the cell, with the stress corrected for the finite cutoff. In our tests, runs on one structure settled in states up to 0.17 eV per atom apart, and volumes were up to 8% too small.", "caveats": ["The ground state's runs didn't search the filling of the open d or f shell, so a state of lower energy, perhaps with a gap, may have been missed.", "In our tests on magnetic metals, MS2's runs in VASP on one structure settled in states up to 0.17 eV per atom apart."]}, "structure": {"cell": {"a": 2.912, "c": 18.139}, "sites": [["Pd", "3a", 0, 0, 0], ["Cr", "3b", 0, 0, 0.5], ["O", "6c", 0, 0, 0.1103]], "relaxed_in": "MS2", "starting_structure": "a calculated one from the Materials Project", "before_relaxation": {"space_group": "R-3m", "cell": {"a": 2.944, "c": 18.058}, "sites": [["Pd", "3a", 0, 0, 0], ["Cr", "3b", 0, 0, 0.5], ["O", "6c", 0, 0, 0.1113]]}}, "values": {"volume_Å3_per_atom": 11.1, "density_g_per_cm3": 7.12, "formation_energy_eV_per_atom": -1.633, "band_gap_eV": 0.0, "magnetic_order": "antiferromagnetic", "net_spin_moment_μB_per_formula_unit": 0.0, "largest_atomic_spin_moment_μB": 2.3}, "notes_on_the_results": {"notes": ["Relaxed PdCrO₂: space group R-3m, 4 atoms in the primitive cell, 11.10 Å³ per atom, 7.12 g/cm³", "Neighbours: Pd has 2 O at 2.00 Å (180° apart) and 6 Pd at 2.91 Å. Cr has 6 O at 1.97 Å [CrO₆ octahedron, angles 85 to 95°]. O has 3 Cr at 1.97 Å and 1 Pd at 2.00 Å. The shortest Cr–Cr distance is 2.91 Å and Pd–Cr 3.46 Å.", "Formation energy: −1.633 eV per atom, from fcc Pd (space group Fm-3m, ferromagnetic in MS2, unlike the real metal), antiferromagnetic bcc Cr (space group Im-3m) and O₂ molecules.", "Magnetism: antiferromagnetic, with no net moment. Spins are opposed in 2/3 of the Cr–Cr pairs at 2.91 Å. The moments within atomic spheres, whose radii are about 0.4 of each atom's shortest bond and so grow with it, are Cr ±2.30 μB.", "This is the lowest state found from 13 collinear starts. On the structure relaxed from parallel spins, rougher runs with fewer k-points give the states these energies in meV per Cr, by the share of Cr–Cr pairs that are opposed: this order (2/3 at 2.94 Å, 1/3 at 5.09 Å and 2/3 at 6.23 Å), −33; 2/3 at 2.94 Å, 2/3 at 5.09 Å and 1/3 at 6.23 Å, −28; 2/3 at 2.94 Å, 2/3 at 5.09 Å and 2/3 at 6.23 Å, −25; 2/3 at 2.94 Å, 1/3 at 5.09 Å and 1/3 at 6.23 Å, −24; parallel, 0. With each relaxed and with the full k-points, this state lies 50 meV per Cr below parallel spins. The list leaves out further states, from −17.7 up.", "This order strains the crystal by up to 0.5% and shifts atoms by up to 0.02 Å, which is averaged out in the structure above.", "Band gap (MS2): none, so it is a metal. Its electrons could fill whole bands, but these overlap the next by at least 1.00 eV. The density of states at the Fermi level, averaged over about 0.1 eV, is 0.12 per eV per atom."]}, "run_times": {"this_calculation": ["VASP, MS2 single point, 11 runs (light settings): from 59 s (4 atoms, 100 k-points, spin-polarised) to 7.8 min (8 atoms, 196 k-points, spin-polarised) on 4 vCPUs, summing to 39 min.", "VASP, MS2 single point, 8 runs (spin-polarised): from 7.7 min (16 atoms, 98 k-points, light settings) to 22 min (8 atoms, 1,568 k-points) on 16 vCPUs, summing to 98 min.", "VASP, MS2 single point (16 atoms, 784 k-points, spin-polarised): 45 min on 32 vCPUs (AMD EPYC).", "The learned potential PET-OMat, finite-difference Hessian to precondition DFT's relaxation, 7 runs: from 7 s (4 atoms) to 12 s (16 atoms) on 4 vCPUs (AMD EPYC), summing to 59 s.", "VASP, MS2 relaxation, 4 runs (spin-polarised): from 6.2 min (4 atoms, 400 k-points, 4 steps) to 15 min (4 atoms, 3,136 k-points, 3 steps) on 16 vCPUs, summing to 46 min.", "VASP, MS2 relaxation, 3 runs (spin-polarised): from 28 min (16 atoms, 120 k-points, 4 steps) to 2.0 h (16 atoms, 784 k-points, 3 steps) on 32 vCPUs, summing to 3.3 h.", "VASP, MS2 single point with band energies (16 atoms, 784 k-points, bands at 179 k-points, spin-polarised): 90 min on 32 vCPUs (AMD EPYC).", "Together these used 220 vCPU-hours."]}}